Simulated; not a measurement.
{"formula": "Sr2SmSbO6", "space_group": "P2_1/c", "property": "point defect", "of": {"defect": "Sm on Sr's site"}, "method": {"name": "DD-RSH-CAM supercell at one k-point, with the atoms held where r²SCAN left them after a search in PBEsol, and corrected for its size, with the 4f electrons of Sm held in the core, as many as Sm³⁺ has", "program": "Our DFT code for the hybrid's energies, with VASP 6.6.1 for the search and the defect's orbitals, our DFT code for the band gap and the permittivities, and pydefect 0.10.1 for the correction", "known_error": "This sort of defect wasn't checked systematically, but donors' levels deeper than 0.1 eV were 0.4 eV from measured ones on average, and anion vacancies' 0.2 eV; any level at which the 4f shell of Sm gains or loses an electron is missing, and so is any charge that needs one. Those checks against measurement, and any on this hybrid's levels in the notes, took its energies from VASP, and weren't repeated with our DFT code's, which are used here."}, "notes": ["Charges from +1 to −1 were calculated, in a supercell of 80 atoms whose images lie 11.7 Å apart. There, at one mean-value k-point, away from Γ, VASP relaxed eleven defect structures with PBEsol, and then, with r²SCAN, the best at each charge that the defect held. A relaxation stops, often at its first step in the second functional, once it is predicted to gain under 4 meV more in the first or 8 meV in the second, and that gain is counted. One that runs out of steps may have up to 50 meV left. The size correction (after Kumagai and Oba) uses a static permittivity of 15.8 to 18.6 by axis.", "This Sm has its usual valence at a charge of +1, so at −1 the last electrons may be trapped on the host's atoms beside it. Only the nearest neighbours are listed, so longer bonds may be left out.", "In our tests on nine oxides of Zn, Cd or main-group metals, DD-RSH-CAM's gap was always wider than the measured one, by 0.7 eV on average. So this gap may be too wide, and levels may lie nearer one edge or both than is given.", "The remaining notes are on the crystal's structure and ground state.", "Sm is calculated as trivalent, with its 4f electrons held in the core, so their moment and levels are left out. Its PAW file is pslibrary's, regenerated with an added f projector that was set by agreement with VASP.", "Sm's empty 4f level may really lie below the conduction band, and narrow the gap.", "The gap in r²SCAN is usually too narrow, unless a real 4f level lies inside it.", "The ground state's values with spin–orbit coupling are our DFT code's without it, plus the changes that VASP finds in r²SCAN, since our DFT code can't add it with our PAW files that hold 4f electrons in the core."], "caution": "Some of these results are doubtful; see the notes after them.", "structure": {"cell": {"a": 5.859, "b": 5.948, "c": 10.159, "beta": 124.89}, "sites": [["Sr", "4e", 0.2602, 0.0388, 0.7503], ["Sm", "2a", 0, 0, 0], ["Sb", "2d", 0.5, 0, 0.5], ["O", "4e", 0.1845, 0.0268, 0.2691], ["O", "4e", 0.2714, 0.6933, 0.0429], ["O", "4e", 0.3582, 0.2276, 0.0473]], "relaxed_in": "r²SCAN", "starting_structure": "a calculated one from the Materials Project"}, "values": {"host_band_gap_eV": 7.16, "stable_charges": [1, -1], "transition_levels": [{"charges": "+1/-1", "above_valence_band_eV": 5.84, "below_conduction_band_eV": 1.32}]}, "ground_state": {"method": "r²SCAN", "program": "our DFT code", "energy_above_hull_meV_per_atom": 0, "magnetic_order_without_4f_moments": "none"}, "notes_on_the_results": {"notes": ["VASP then ran DD-RSH-CAM on four of the defect's structures and on the perfect cell, with the atoms held. Those are the states that were stable in r²SCAN or might become so, and the hybrid hasn't tested any other charge. The valence-band top is the perfect cell's highest level, moved by r²SCAN's step from its k-point to the true top, and the gap of 7.2 eV is DD-RSH-CAM's by our DFT code. These values leave out spin–orbit coupling, which hardly changes the ground state's gap. The 4f electrons of Sm are held in the core, so any band edge, level or trapping that they would bring is left out. DD-RSH-CAM's share of exact exchange falls from 100% at short range to 27% at long range, which is the inverse of the crystal's electronic permittivity, and is half way between at 0.3 Å. Our DFT code then ran each of VASP's DD-RSH-CAM supercells again, with its own PAW files, starting from VASP's spins, and sought no other spin. The hybrid's energies and forces, the potentials for its size corrections and the perfect cell's levels are all our DFT code's. VASP's runs give only the shapes and heights of the defect's orbitals, which decide whether a state counts, and the atoms' shares of the spin.", "As the Fermi level rises through the gap, the defect's charge goes from +1 to −1. (+1/−1) lies 5.84 eV above the valence-band top and 1.32 eV below the conduction-band bottom. It takes more than one electron at once (negative U), and there the charge 0 lies 0.60 eV higher.", "Counting from the valence-band top, the study from r²SCAN's energies, in HSE06's gap of 5.6 eV, has (+1/0) at 4.51 eV; (0/−1) unsettled at 4.84 eV. That puts (+1/0) 1.12 eV below HSE06's conduction-band bottom. That study's energy at a charge of 0 isn't plain r²SCAN's, whose self-interaction tends to spread a carrier. The trapped electron's energy is taken from its orbital, as calculated in the same structure without that carrier. Not all of that study's levels are settled.", "At a charge of +1, it has 8 O at 2.38 to 2.89 Å, where Sr had 8 O at 2.53 to 2.97 Å. At a charge of −1, it has 8 O at 2.13 to 3.11 Å, where Sr had 8 O at 2.53 to 2.97 Å, and one O atom has moved 0.8 Å towards the defect's site.", "At a charge of −1, DD-RSH-CAM leaves a force of 1.1 eV/Å, net of any in the perfect cell, on an atom, so that state might gain up to some tenths of an eV by relaxing. With self-interaction taken out, the study in r²SCAN traps an electron 1.12 eV from the conduction-band bottom, at a charge of 0. Methods can differ by half an eV or more on such a carrier, even on one structure.", "The remaining notes are on the crystal's structure and ground state.", "Learned potentials relaxed some other structures of this formula and put them higher, and DFT didn't calculate them, so one may still be lower."]}, "run_times": {"this_property": ["Our DFT code, r²SCAN DFPT permittivity and Born charges with their ground state (20 atoms, 36 k-points, 144-point k-mesh for the field's response in a reduced basis): 8.5 min on 4 vCPUs (AMD EPYC).", "Our DFT code, RPA@r²SCAN dielectric matrix at one q-point with its ground state (20 atoms, 2 k-points, 1,211 empty bands, 150 eV screening cutoff): 32 s on 16 vCPUs (AMD EPYC).", "Our DFT code, DD-RSH-CAM single point (20 atoms, 24 k-points): 74 s on 16 vCPUs (AMD EPYC).", "Our DFT code, DD-RSH-CAM's screened stand-in single point with band energies (20 atoms, 24 k-points, bands at 3 k-points): 3.2 min on 16 vCPUs (Intel Xeon).", "Our DFT code, r²SCAN single point (20 atoms, 36 k-points): 9 s on 4 vCPUs (Intel Xeon).", "Our DFT code, HSE06 single point with band energies (20 atoms, 24 k-points, bands at 3 k-points): 2.2 min on 16 vCPUs (Intel Xeon).", "Our DFT code, r²SCAN single point with band energies (20 atoms, 64 k-points, bands at 4 k-points): 31 s on 4 vCPUs (Intel Xeon).", "Our DFT code, r²SCAN DFPT Γ-point phonons, permittivity and Born charges with their ground state (20 atoms, 36 k-points, 144-point k-mesh for the field's response in a reduced basis): 7.5 min on 16 vCPUs (AMD EPYC).", "pydefect, finite-size charge corrections, 22 runs: 2 to 3 s each on 4 vCPUs (AMD EPYC), summing to 50 s.", "Our DFT code, DD-RSH-CAM single point of a supercell, 5 runs (80 atoms, 1 k-point): from 3.3 min to 9.6 min on 4 vCPUs (Intel Xeon), summing to 35 min.", "Its runs, timed or not, include those on the perfect crystal, and the semilocal search for the defect's structures."]}}